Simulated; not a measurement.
{"formula": "TiIrSi", "space_group": "Pnma", "property": "Raman spectrum", "method": {"name": "harmonic modes at Γ, from force constants by perturbation theory in r²SCAN", "program": "The DFT code, with our own scripts for the modes and their symmetries", "known_error": "In our tests on 8 metals, half of 23 measured Raman lines were met within 2.1%, but three were 13 to 15% off."}, "notes": ["Only a few kinds of bond are examined in naming a mode's motion, so it may also stretch others.", "The lines' areas aren't calculated.", "The k-points can move a metal's low modes far: in our tests a denser mesh raised one by half in one metal, and made a large imaginary one real in another.", "The values leave out spin–orbit coupling."], "caution": "Some of these results are doubtful; see the notes after them.", "structure": {"cell": {"a": 6.259, "b": 3.85, "c": 7.2}, "sites": [["Ti", "4c", 0.0229, 0.25, 0.18], ["Ir", "4c", 0.156, 0.25, 0.5621], ["Si", "4c", 0.2726, 0.25, 0.8764]], "relaxed_in": "r²SCAN", "starting_structure": "a calculated one from the Materials Project"}, "values": {"lines_allowed_by_symmetry": 18, "strongest_line_cm-1": null, "strongest_line_percent_of_area": null, "strongest_line_efficiency_1e-9_per_cm_per_sr": null, "total_efficiency_1e-9_per_cm_per_sr": null, "lines": [{"frequency_cm-1": 88, "symmetry": "B2g", "kinetic_energy_and_motion": "Ir 84%"}, {"frequency_cm-1": 99, "symmetry": "Ag", "kinetic_energy_and_motion": "Ir 87%"}, {"frequency_cm-1": 128, "symmetry": "B3g", "kinetic_energy_and_motion": "Ir 94%"}, {"frequency_cm-1": 131, "symmetry": "B1g", "kinetic_energy_and_motion": "Ir 80%"}, {"frequency_cm-1": 141, "symmetry": "Ag", "kinetic_energy_and_motion": "Ir 89%"}, {"frequency_cm-1": 160, "symmetry": "B2g", "kinetic_energy_and_motion": "Ir 93%"}, {"frequency_cm-1": 188, "symmetry": "B1g", "kinetic_energy_and_motion": "Ti 79%, Ir 16%"}, {"frequency_cm-1": 195, "symmetry": "Ag", "kinetic_energy_and_motion": "Ti 80%"}, {"frequency_cm-1": 196, "symmetry": "B3g", "kinetic_energy_and_motion": "Ti 100%"}, {"frequency_cm-1": 209, "symmetry": "B2g", "kinetic_energy_and_motion": "Ti 90%"}, {"frequency_cm-1": 219, "symmetry": "Ag", "kinetic_energy_and_motion": "Ti 87%"}, {"frequency_cm-1": 235, "symmetry": "B2g", "kinetic_energy_and_motion": "Ti 81%"}, {"frequency_cm-1": 335, "symmetry": "B2g", "kinetic_energy_and_motion": "Si 85%; stretches Ir–Si"}, {"frequency_cm-1": 358, "symmetry": "Ag", "kinetic_energy_and_motion": "Si 77%, Ti 22%"}, {"frequency_cm-1": 395, "symmetry": "B3g", "kinetic_energy_and_motion": "Si 93%; stretches Ir–Si"}, {"frequency_cm-1": 420, "symmetry": "Ag", "kinetic_energy_and_motion": "Si 93%; stretches Ir–Si"}, {"frequency_cm-1": 425, "symmetry": "B1g", "kinetic_energy_and_motion": "Si 85%; stretches Ir–Si"}, {"frequency_cm-1": 457, "symmetry": "B2g", "kinetic_energy_and_motion": "Si 93%; stretches Ir–Si"}], "optical_modes_by_where_symmetry_allows_them": {"Raman": "6Ag + 3B1g + 6B2g + 3B3g", "infrared": "5B1u + 2B2u + 5B3u", "neither Raman nor infrared": "3Au"}}, "ground_state": {"method": "r²SCAN", "program": "dft", "energy_above_hull_meV_per_atom": 0, "magnetic_order": "none"}, "notes_on_the_results": {"notes": ["In r²SCAN the crystal has no gap, so any laser would be in resonance.", "A separate calculation of its harmonic spectrum, by frozen waves, found no imaginary mode at its own wavevectors."]}, "run_times": {"this_property": ["r²SCAN DFPT Γ-point phonons with their ground state (12 atoms, 540 k-points): 21 min on 16 vCPUs (AMD EPYC)."]}}